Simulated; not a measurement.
{"formula": "CaSi7N10", "space_group": "Pc", "property": "infrared spectrum", "method": {"name": "r²SCAN, from the harmonic vibrations at Γ and the Born charges", "program": "dft", "known_error": "In our tests of r²SCAN on 200 measured infrared and Raman lines of 41 crystals, half of the frequencies were within 1.6% and nine in ten within 7%, soft ones worst, but no intensity was compared with a measurement."}, "notes": ["By symmetry, the optical modes are 52A′ + 53A″, seen in both Raman and infrared spectra.", "Only a few kinds of bond are examined in naming a mode's motion, so it may also stretch others.", "The lines are at their harmonic, transverse frequencies. Stability away from Γ wasn't calculated. Intensities are areas, averaged over directions and for a mole of the formula as it's written. A relative one has the largest as 100. Brackets give the direction of the field that is absorbed. Only the main shares of the kinetic energy are given.", "The remaining notes are on the crystal's structure and ground state.", "The gap in r²SCAN is typically 20 to 30% too narrow, by our tests."], "values": {"infrared_active_lines": 105, "strongest_line_cm-1": 945, "its_intensity_km_per_mol": 2963, "total_intensity_km_per_mol": 22281, "highest_polar_longitudinal_frequency_cm-1": 1208, "lines": [{"frequency_cm-1": 58, "symmetry": "A′ (⊥ b)", "relative_intensity": 7, "raman_active": true, "kinetic_energy": "Ca 85%"}, {"frequency_cm-1": 93, "symmetry": "A″ (∥ b)", "relative_intensity": 0, "raman_active": true, "kinetic_energy": "Ca 86%"}, {"frequency_cm-1": 111, "symmetry": "A″ (∥ b)", "relative_intensity": 0, "raman_active": true, "kinetic_energy": "Ca 83%"}, {"frequency_cm-1": 128, "symmetry": "A′ (⊥ b)", "relative_intensity": 6, "raman_active": true, "kinetic_energy": "Ca 74%, N 17%"}, {"frequency_cm-1": 161, "symmetry": "A′ (⊥ b)", "relative_intensity": 0, "raman_active": true, "kinetic_energy": "Ca 77%"}, {"frequency_cm-1": 177, "symmetry": "A″ (∥ b)", "relative_intensity": 0, "raman_active": true, "kinetic_energy": "N 52%, Si 34%"}, {"frequency_cm-1": 182, "symmetry": "A″ (∥ b)", "relative_intensity": 3, "raman_active": true, "kinetic_energy": "Ca 66%, N 20%"}, {"frequency_cm-1": 198, "symmetry": "A′ (⊥ b)", "relative_intensity": 1, "raman_active": true, "kinetic_energy": "N 68%, Si 25%"}, {"frequency_cm-1": 205, "symmetry": "A″ (∥ b)", "relative_intensity": 0, "raman_active": true, "kinetic_energy": "N 42%, Si 37%, Ca 21%"}, {"frequency_cm-1": 211, "symmetry": "A′ (⊥ b)", "relative_intensity": 0, "raman_active": true, "kinetic_energy": "Si 50%, N 44%"}, {"frequency_cm-1": 221, "symmetry": "A′ (⊥ b)", "relative_intensity": 2, "raman_active": true, "kinetic_energy": "N 51%, Si 42%"}, {"frequency_cm-1": 228, "symmetry": "A′ (⊥ b)", "relative_intensity": 0, "raman_active": true, "kinetic_energy": "N 69%, Si 27%"}, {"frequency_cm-1": 235, "symmetry": "A″ (∥ b)", "relative_intensity": 0, "raman_active": true, "kinetic_energy": "N 79%, Si 20%"}, {"frequency_cm-1": 240, "symmetry": "A′ (⊥ b)", "relative_intensity": 0, "raman_active": true, "kinetic_energy": "N 47%, Si 44%"}, {"frequency_cm-1": 254, "symmetry": "A″ (∥ b)", "relative_intensity": 0, "raman_active": true, "kinetic_energy": "N 54%, Si 43%"}, {"frequency_cm-1": 271, "symmetry": "A″ (∥ b)", "relative_intensity": 0, "raman_active": true, "kinetic_energy": "N 62%, Si 37%"}, {"frequency_cm-1": 275, "symmetry": "A′ (⊥ b)", "relative_intensity": 0, "raman_active": true, "kinetic_energy": "N 58%, Si 41%"}, {"frequency_cm-1": 295, "symmetry": "A″ (∥ b)", "relative_intensity": 0, "raman_active": true, "kinetic_energy": "N 63%, Si 32%"}, {"frequency_cm-1": 298, "symmetry": "A′ (⊥ b)", "relative_intensity": 0, "raman_active": true, "kinetic_energy": "Si 51%, N 47%"}, {"frequency_cm-1": 302, "symmetry": "A″ (∥ b)", "relative_intensity": 0, "raman_active": true, "kinetic_energy": "Si 54%, N 45%"}, {"frequency_cm-1": 315, "symmetry": "A″ (∥ b)", "relative_intensity": 1, "raman_active": true, "kinetic_energy": "Si 61%, N 39%"}, {"frequency_cm-1": 315, "symmetry": "A′ (⊥ b)", "relative_intensity": 1, "raman_active": true, "kinetic_energy": "N 77%, Si 21%"}, {"frequency_cm-1": 333, "symmetry": "A″ (∥ b)", "relative_intensity": 0, "raman_active": true, "kinetic_energy": "Si 53%, N 47%"}, {"frequency_cm-1": 336, "symmetry": "A′ (⊥ b)", "relative_intensity": 0, "raman_active": true, "kinetic_energy": "Si 62%, N 38%"}, {"frequency_cm-1": 349, "symmetry": "A″ (∥ b)", "relative_intensity": 0, "raman_active": true, "kinetic_energy": "N 54%, Si 46%"}, {"frequency_cm-1": 351, "symmetry": "A″ (∥ b)", "relative_intensity": 0, "raman_active": true, "kinetic_energy": "Si 66%, N 34%"}, {"frequency_cm-1": 354, "symmetry": "A″ (∥ b)", "relative_intensity": 0, "raman_active": true, "kinetic_energy": "Si 59%, N 40%"}, {"frequency_cm-1": 359, "symmetry": "A′ (⊥ b)", "relative_intensity": 0, "raman_active": true, "kinetic_energy": "Si 51%, N 48%"}, {"frequency_cm-1": 368, "symmetry": "A′ (⊥ b)", "relative_intensity": 6, "raman_active": true, "kinetic_energy": "N 67%, Si 32%"}, {"frequency_cm-1": 371, "symmetry": "A″ (∥ b)", "relative_intensity": 0, "raman_active": true, "kinetic_energy": "N 58%, Si 41%"}, {"frequency_cm-1": 380, "symmetry": "A′ (⊥ b)", "relative_intensity": 7, "raman_active": true, "kinetic_energy": "N 51%, Si 49%"}, {"frequency_cm-1": 385, "symmetry": "A″ (∥ b)", "relative_intensity": 0, "raman_active": true, "kinetic_energy": "Si 55%, N 45%"}, {"frequency_cm-1": 391, "symmetry": "A′ (⊥ b)", "relative_intensity": 0, "raman_active": true, "kinetic_energy": "Si 63%, N 37%"}, {"frequency_cm-1": 392, "symmetry": "A″ (∥ b)", "relative_intensity": 1, "raman_active": true, "kinetic_energy": "N 59%, Si 41%"}, {"frequency_cm-1": 401, "symmetry": "A′ (⊥ b)", "relative_intensity": 0, "raman_active": true, "kinetic_energy": "N 66%, Si 33%"}, {"frequency_cm-1": 409, "symmetry": "A″ (∥ b)", "relative_intensity": 0, "raman_active": true, "kinetic_energy": "N 61%, Si 38%"}, {"frequency_cm-1": 410, "symmetry": "A′ (⊥ b)", "relative_intensity": 1, "raman_active": true, "kinetic_energy": "Si 66%, N 34%"}, {"frequency_cm-1": 421, "symmetry": "A″ (∥ b)", "relative_intensity": 0, "raman_active": true, "kinetic_energy": "N 63%, Si 36%"}, {"frequency_cm-1": 425, "symmetry": "A″ (∥ b)", "relative_intensity": 2, "raman_active": true, "kinetic_energy": "N 59%, Si 40%"}, {"frequency_cm-1": 428, "symmetry": "A′ (⊥ b)", "relative_intensity": 1, "raman_active": true, "kinetic_energy": "N 58%, Si 42%"}, {"frequency_cm-1": 430, "symmetry": "A″ (∥ b)", "relative_intensity": 0, "raman_active": true, "kinetic_energy": "Si 60%, N 40%"}, {"frequency_cm-1": 434, "symmetry": "A′ (⊥ b)", "relative_intensity": 5, "raman_active": true, "kinetic_energy": "N 67%, Si 33%"}, {"frequency_cm-1": 443, "symmetry": "A′ (⊥ b)", "relative_intensity": 8, "raman_active": true, "kinetic_energy": "N 54%, Si 46%"}, {"frequency_cm-1": 445, "symmetry": "A″ (∥ b)", "relative_intensity": 0, "raman_active": true, "kinetic_energy": "N 60%, Si 40%"}, {"frequency_cm-1": 464, "symmetry": "A″ (∥ b)", "relative_intensity": 0, "raman_active": true, "kinetic_energy": "Si 56%, N 44%"}, {"frequency_cm-1": 471, "symmetry": "A′ (⊥ b)", "relative_intensity": 3, "raman_active": true, "kinetic_energy": "Si 59%, N 41%"}, {"frequency_cm-1": 478, "symmetry": "A″ (∥ b)", "relative_intensity": 18, "raman_active": true, "kinetic_energy": "N 55%, Si 45%"}, {"frequency_cm-1": 484, "symmetry": "A′ (⊥ b)", "relative_intensity": 1, "raman_active": true, "kinetic_energy": "N 61%, Si 38%"}, {"frequency_cm-1": 498, "symmetry": "A′ (⊥ b)", "relative_intensity": 4, "raman_active": true, "kinetic_energy": "N 57%, Si 43%"}, {"frequency_cm-1": 501, "symmetry": "A″ (∥ b)", "relative_intensity": 0, "raman_active": true, "kinetic_energy": "N 60%, Si 40%"}, {"frequency_cm-1": 517, "symmetry": "A′ (⊥ b)", "relative_intensity": 7, "raman_active": true, "kinetic_energy": "N 56%, Si 44%"}, {"frequency_cm-1": 538, "symmetry": "A″ (∥ b)", "relative_intensity": 0, "raman_active": true, "kinetic_energy": "N 60%, Si 40%"}, {"frequency_cm-1": 540, "symmetry": "A′ (⊥ b)", "relative_intensity": 0, "raman_active": true, "kinetic_energy": "Si 57%, N 43%"}, {"frequency_cm-1": 555, "symmetry": "A″ (∥ b)", "relative_intensity": 0, "raman_active": true, "kinetic_energy": "Si 58%, N 42%"}, {"frequency_cm-1": 591, "symmetry": "A′ (⊥ b)", "relative_intensity": 6, "raman_active": true, "kinetic_energy": "Si 68%, N 32%"}, {"frequency_cm-1": 606, "symmetry": "A″ (∥ b)", "relative_intensity": 0, "raman_active": true, "kinetic_energy": "Si 69%, N 31%"}, {"frequency_cm-1": 624, "symmetry": "A′ (⊥ b)", "relative_intensity": 8, "raman_active": true, "kinetic_energy": "Si 56%, N 44%"}, {"frequency_cm-1": 633, "symmetry": "A″ (∥ b)", "relative_intensity": 3, "raman_active": true, "kinetic_energy": "Si 66%, N 34%"}, {"frequency_cm-1": 639, "symmetry": "A′ (⊥ b)", "relative_intensity": 4, "raman_active": true, "kinetic_energy": "Si 74%, N 26%"}, {"frequency_cm-1": 657, "symmetry": "A′ (⊥ b)", "relative_intensity": 0, "raman_active": true, "kinetic_energy": "Si 72%, N 28%"}, {"frequency_cm-1": 660, "symmetry": "A″ (∥ b)", "relative_intensity": 17, "raman_active": true, "kinetic_energy": "Si 60%, N 40%"}, {"frequency_cm-1": 674, "symmetry": "A′ (⊥ b)", "relative_intensity": 0, "raman_active": true, "kinetic_energy": "Si 68%, N 31%"}, {"frequency_cm-1": 684, "symmetry": "A″ (∥ b)", "relative_intensity": 0, "raman_active": true, "kinetic_energy": "Si 87%"}, {"frequency_cm-1": 695, "symmetry": "A′ (⊥ b)", "relative_intensity": 2, "raman_active": true, "kinetic_energy": "Si 82%, N 18%"}, {"frequency_cm-1": 705, "symmetry": "A″ (∥ b)", "relative_intensity": 2, "raman_active": true, "kinetic_energy": "Si 83%, N 17%"}, {"frequency_cm-1": 716, "symmetry": "A″ (∥ b)", "relative_intensity": 2, "raman_active": true, "kinetic_energy": "Si 70%, N 30%"}, {"frequency_cm-1": 720, "symmetry": "A′ (⊥ b)", "relative_intensity": 7, "raman_active": true, "kinetic_energy": "Si 74%, N 25%"}, {"frequency_cm-1": 729, "symmetry": "A″ (∥ b)", "relative_intensity": 0, "raman_active": true, "kinetic_energy": "N 75%, Si 25%", "motion": "stretches Si–N"}, {"frequency_cm-1": 740, "symmetry": "A′ (⊥ b)", "relative_intensity": 1, "raman_active": true, "kinetic_energy": "N 54%, Si 46%", "motion": "stretches Si–N"}, {"frequency_cm-1": 750, "symmetry": "A′ (⊥ b)", "relative_intensity": 0, "raman_active": true, "kinetic_energy": "Si 74%, N 26%"}, {"frequency_cm-1": 763, "symmetry": "A″ (∥ b)", "relative_intensity": 0, "raman_active": true, "kinetic_energy": "Si 78%, N 22%"}, {"frequency_cm-1": 783, "symmetry": "A′ (⊥ b)", "relative_intensity": 72, "raman_active": true, "kinetic_energy": "N 64%, Si 36%", "motion": "stretches Si–N"}, {"frequency_cm-1": 823, "symmetry": "A″ (∥ b)", "relative_intensity": 2, "raman_active": true, "kinetic_energy": "N 65%, Si 35%", "motion": "stretches Si–N"}, {"frequency_cm-1": 830, "symmetry": "A′ (⊥ b)", "relative_intensity": 54, "raman_active": true, "kinetic_energy": "N 74%, Si 26%", "motion": "stretches Si–N"}, {"frequency_cm-1": 841, "symmetry": "A″ (∥ b)", "relative_intensity": 2, "raman_active": true, "kinetic_energy": "N 81%, Si 19%", "motion": "stretches Si–N"}, {"frequency_cm-1": 856, "symmetry": "A′ (⊥ b)", "relative_intensity": 77, "raman_active": true, "kinetic_energy": "N 77%, Si 23%", "motion": "stretches Si–N"}, {"frequency_cm-1": 857, "symmetry": "A″ (∥ b)", "relative_intensity": 5, "raman_active": true, "kinetic_energy": "N 79%, Si 21%", "motion": "stretches Si–N"}, {"frequency_cm-1": 868, "symmetry": "A″ (∥ b)", "relative_intensity": 17, "raman_active": true, "kinetic_energy": "N 75%, Si 25%", "motion": "stretches Si–N"}, {"frequency_cm-1": 870, "symmetry": "A′ (⊥ b)", "relative_intensity": 22, "raman_active": true, "kinetic_energy": "N 77%, Si 23%", "motion": "stretches Si–N"}, {"frequency_cm-1": 881, "symmetry": "A″ (∥ b)", "relative_intensity": 0, "raman_active": true, "kinetic_energy": "N 76%, Si 24%", "motion": "stretches Si–N"}, {"frequency_cm-1": 883, "symmetry": "A′ (⊥ b)", "relative_intensity": 44, "raman_active": true, "kinetic_energy": "N 81%, Si 19%", "motion": "stretches Si–N"}, {"frequency_cm-1": 894, "symmetry": "A′ (⊥ b)", "relative_intensity": 17, "raman_active": true, "kinetic_energy": "N 77%, Si 23%", "motion": "stretches Si–N"}, {"frequency_cm-1": 902, "symmetry": "A′ (⊥ b)", "relative_intensity": 7, "raman_active": true, "kinetic_energy": "N 84%, Si 16%", "motion": "stretches Si–N"}, {"frequency_cm-1": 908, "symmetry": "A″ (∥ b)", "relative_intensity": 12, "raman_active": true, "kinetic_energy": "N 76%, Si 23%", "motion": "stretches Si–N"}, {"frequency_cm-1": 919, "symmetry": "A′ (⊥ b)", "relative_intensity": 17, "raman_active": true, "kinetic_energy": "N 81%, Si 19%", "motion": "stretches Si–N"}, {"frequency_cm-1": 923, "symmetry": "A″ (∥ b)", "relative_intensity": 5, "raman_active": true, "kinetic_energy": "N 84%, Si 16%", "motion": "stretches Si–N"}, {"frequency_cm-1": 934, "symmetry": "A′ (⊥ b)", "relative_intensity": 9, "raman_active": true, "kinetic_energy": "N 83%, Si 17%", "motion": "stretches Si–N"}, {"frequency_cm-1": 945, "symmetry": "A″ (∥ b)", "relative_intensity": 100, "raman_active": true, "kinetic_energy": "N 80%, Si 20%", "motion": "stretches Si–N"}, {"frequency_cm-1": 955, "symmetry": "A″ (∥ b)", "relative_intensity": 0, "raman_active": true, "kinetic_energy": "N 79%, Si 21%", "motion": "stretches Si–N"}, {"frequency_cm-1": 958, "symmetry": "A′ (⊥ b)", "relative_intensity": 6, "raman_active": true, "kinetic_energy": "N 82%, Si 18%", "motion": "stretches Si–N"}, {"frequency_cm-1": 965, "symmetry": "A′ (⊥ b)", "relative_intensity": 24, "raman_active": true, "kinetic_energy": "N 79%, Si 21%", "motion": "stretches Si–N"}, {"frequency_cm-1": 972, "symmetry": "A″ (∥ b)", "relative_intensity": 7, "raman_active": true, "kinetic_energy": "N 81%, Si 19%", "motion": "stretches Si–N"}, {"frequency_cm-1": 981, "symmetry": "A″ (∥ b)", "relative_intensity": 11, "raman_active": true, "kinetic_energy": "N 85%", "motion": "stretches Si–N"}, {"frequency_cm-1": 987, "symmetry": "A′ (⊥ b)", "relative_intensity": 1, "raman_active": true, "kinetic_energy": "N 82%, Si 18%", "motion": "stretches Si–N"}, {"frequency_cm-1": 1019, "symmetry": "A′ (⊥ b)", "relative_intensity": 5, "raman_active": true, "kinetic_energy": "N 87%", "motion": "stretches Si–N"}, {"frequency_cm-1": 1020, "symmetry": "A″ (∥ b)", "relative_intensity": 0, "raman_active": true, "kinetic_energy": "N 76%, Si 23%", "motion": "stretches Si–N"}, {"frequency_cm-1": 1045, "symmetry": "A″ (∥ b)", "relative_intensity": 0, "raman_active": true, "kinetic_energy": "N 74%, Si 26%", "motion": "stretches Si–N"}, {"frequency_cm-1": 1062, "symmetry": "A′ (⊥ b)", "relative_intensity": 2, "raman_active": true, "kinetic_energy": "N 86%", "motion": "stretches Si–N"}, {"frequency_cm-1": 1087, "symmetry": "A′ (⊥ b)", "relative_intensity": 0, "raman_active": true, "kinetic_energy": "N 85%", "motion": "stretches Si–N"}, {"frequency_cm-1": 1087, "symmetry": "A″ (∥ b)", "relative_intensity": 7, "raman_active": true, "kinetic_energy": "N 82%, Si 18%", "motion": "stretches Si–N"}, {"frequency_cm-1": 1091, "symmetry": "A″ (∥ b)", "relative_intensity": 0, "raman_active": true, "kinetic_energy": "N 87%", "motion": "stretches Si–N"}, {"frequency_cm-1": 1113, "symmetry": "A′ (⊥ b)", "relative_intensity": 38, "raman_active": true, "kinetic_energy": "N 85%, Si 15%", "motion": "stretches Si–N"}, {"frequency_cm-1": 1136, "symmetry": "A″ (∥ b)", "relative_intensity": 25, "raman_active": true, "kinetic_energy": "N 82%, Si 18%", "motion": "stretches Si–N"}, {"frequency_cm-1": 1147, "symmetry": "A″ (∥ b)", "relative_intensity": 7, "raman_active": true, "kinetic_energy": "N 81%, Si 19%", "motion": "stretches Si–N"}, {"frequency_cm-1": 1173, "symmetry": "A′ (⊥ b)", "relative_intensity": 0, "raman_active": true, "kinetic_energy": "N 80%, Si 20%", "motion": "stretches Si–N"}]}, "structure": {"cell": {"a": 6.811, "b": 6.754, "c": 9.602, "beta": 105.55}, "sites": [["Ca", "2a", -0.0026, 0.0087, -0.0032], ["Si", "2a", 0.0594, 0.3735, 0.3113], ["Si", "2a", 0.246, 0.369, 0.63], ["Si", "2a", 0.3701, 0.0238, 0.2949], ["Si", "2a", 0.4254, 0.371, 0.9337], ["Si", "2a", 0.5564, 0.0251, 0.6047], ["Si", "2a", 0.6133, 0.3791, 0.238], ["Si", "2a", 0.7995, 0.3963, 0.5471], ["N", "2a", 0.0244, 0.3765, 0.4896], ["N", "2a", 0.1563, 0.1502, 0.288], ["N", "2a", 0.2079, 0.4214, 0.7975], ["N", "2a", 0.3408, 0.1339, 0.6449], ["N", "2a", 0.413, 0.4613, 0.098], ["N", "2a", 0.4565, 0.1182, 0.95], ["N", "2a", 0.5868, 0.1298, 0.2555], ["N", "2a", 0.6231, 0.4979, 0.397], ["N", "2a", 0.7522, 0.1641, 0.5928], ["N", "2a", 0.8312, 0.4229, 0.1831]], "relaxed_in": "r²SCAN", "starting_structure": "a calculated one from the Materials Project"}, "ground_state": {"method": "r²SCAN", "program": "dft", "energy_above_hull_meV_per_atom": 54, "magnetic_order": "none"}, "notes_on_the_results": {"notes": ["The Born charges, as means over directions and each element's atoms, are 2.47 for Ca, 3.23 for Si and −2.51 for N. A line's dipole needn't follow from the mean Born charges, since their principal values run from 2.46 to 3.89 for Si and from −3.70 to −1.49 for N."]}, "run_times": {"this_property": ["r²SCAN DFPT Γ-point phonons, permittivity and Born charges with their ground state (36 atoms, 24 k-points, further k-points of its own for the field's response): 7 s on one H100 GPU."]}}